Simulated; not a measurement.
{"material": "Pd(111) on ZnAl₂O₄(001) (spinel structure)", "family": "metal films on oxides and halides", "design": {"metal": "Pd(111)", "substrate": "ZnAl2O4(001)"}, "interface": "Pd(111) on ZnAl₂O₄(001) (spinel structure)", "metal_structure": "fcc", "model": "A clean film on a clean face, at 0 K. It is strained to a common cell with at least six of its atoms to a layer, and never to a smaller one or a multiple of that, even where the two lattices match, so it usually meets the face at many different sites. The work of adhesion is the work to part them, or twice the metal's surface energy if that is less. The contact angle follows from it by the Young–Dupré equation.", "method": "r²SCAN+rVV10 with PAW at 450 eV, in the DFT code. The learned potential PET-MAD searched for the face's reconstruction and the film's placing, and DFT relaxed the lowest that it found, with the ceramic's lower half held and the film's outer layers rigid. There is no dipole correction. Each material's crystal and surface energy, and an insulator's band edges, were calculated once beforehand, and aren't among this design's timed runs.", "check_against_measurements": {"summary": "The work of adhesion was compared with published wetting, mostly read at second hand (Harding 1970, Ogino 1973, Li 1992, Gladkikh 2015, and others). Nearly all is of liquid drops, whose works were divided by 0.78, the median ratio of the liquids' measured tensions to the calculated surface energies. On 46 pairs, changes were 0.73 J/m² off, against 0.84 for predicting none, but changes of substrate alone were no better than predicting none, and Fe, Co and Ni on silica came out about 1 J/m² too low. So the least change is supported only for a change of metal. A single contact angle, fitted to all pairs, does better, at 0.60. Pairs that reacted in the laboratory were left out, though some are allowed here, such as Ti on MgO. The angle was not scored, and the height and the barrier are unchecked. Three pairs that were found later, on Y₂O₃ and BaTiO₃, were missed by 0.4 to 0.6 J/m², and leave those figures nearly as they are. Only 16 of the listed crystals were compared, so the rest are unchecked, as are films of Sb, Bi and compounds.", "properties": {"work of adhesion": {"bar": "missed, with an error in a change of 0.73 J/m² where at most 0.45 was allowed, and 73% of signs right where 80% were needed", "least_change_taken_as_resolved": "0.8 J/m²"}}, "failed": {"a work of adhesion's change between two substrates": "an error in a change of 0.68 J/m², against a bar of 0.45 and 0.60 for predicting no change"}}, "known_limit": "The work to part is the strained film's, while the metal's surface energy is the unstrained one. The contact angle, the cap on the work of adhesion and any interface energy therefore mix the two, and may be biased where the strain changes the film's area by over 5%, as it does in this cell. The size of that bias wasn't calculated.", "warnings": ["This face is polar, so half of its outermost plane was moved to the slab's other side. A real one may be compensated otherwise."], "work_of_adhesion_J_per_m2": 1.06, "work_to_part_J_per_m2": 1.06, "work_to_part_before_sides_relax_J_per_m2": 1.19, "work_to_part_by_PET_MAD_J_per_m2": 0.69, "given_back_as_sides_relax_J_per_m2": {"film": 0.01, "ceramic": 0.11}, "contact_angle_degrees": 116, "metal_surface_energy_J_per_m2": 1.89, "ceramic_surface_energy_mean_of_both_faces_J_per_m2": 1.85, "first_layer_above_highest_ceramic_atom_angstrom": 2.35, "first_layer_to_nearest_ceramic_atom": {"Pd–Zn": {"least_angstrom": 2.65, "mean_angstrom": 3.42, "film_atoms": 21, "film_atoms_near_the_least": 6, "near_means_within_angstrom": 0.35}, "Pd–O": {"least_angstrom": 2.36, "mean_angstrom": 2.75, "film_atoms": 21, "film_atoms_near_the_least": 11, "near_means_within_angstrom": 0.35}, "Pd–Al": {"least_angstrom": 2.7, "mean_angstrom": 3.17, "film_atoms": 21, "film_atoms_near_the_least": 10, "near_means_within_angstrom": 0.35}}, "in_the_top_angstrom_of_a_cell_of_the_bare_face": "8 O, 2 Zn and 4 Al", "area_angstrom2": 130.0, "film_principal_strains": [0.013, -0.0682], "angle_as_laid_between_film_shortest_in_plane_bond_and_face_shortest_repeat_degrees": 0.0, "k_mesh": [3, 2, 1], "electron_barrier_with_HSE06_edges_eV": 3.23, "ceramic_HSE06_gap_on_its_mesh_eV": 6.05, "barrier_range_over_the_middle_atoms_eV": 0.73, "barrier_definition": "The bulk's HSE06 conduction edge, lined up on the electrostatic potential at the slab's middle atoms, less the slab's r²SCAN+rVV10 Fermi level. The range is the span of those atoms' line-ups. That span is between single sites of a thin, relaxed slab, and isn't the mean's error. In 173 test designs the innermost atoms alone moved the mean by at most about 0.25 eV.", "bulk_HSE06_and_r2SCAN_edges_seconds_on_16_CPUs": 11, "structure_relaxed_by_PET_MAD": {"cell_angstrom": [[5.701, 5.701, 0.0], [-11.401, 11.401, 0.0], [0.0, 0.0, 26.655]], "elements": ["Zn", "Zn", "O", "O", "O", "O", "O", "O", "O", "O", "Al", "Al", "Al", "Al", "Al", "Al", "Al", "Al", "O", "O", "O", "O", "O", "O", "O", "O", "Zn", "Zn", "Zn", "Zn", "O", "O", "O", "O", "O", "O", "O", "O", "Al", "Al", "Al", "Al", "Al", "Al", "Al", "Al", "O", "O", "O", "O", "O", "O", "O", "O", "Zn", "Zn", "Zn", "Zn", "O", "O", "O", "O", "O", "O", "O", "O", "Al", "Al", "Al", "Al", "Al", "Al", "Al", "Al", "O", "O", "O", "O", "O", "O", "O", "O", "Zn", "Zn", "Zn", "Zn", "O", "O", "O", "O", "O", "O", "O", "O", "Al", "Al", "Al", "Al", "Al", "Al", "Al", "Al", "O", "O", "O", "O", "O", "O", "O", "O", "Zn", "Zn", "Pd", "Pd", "Pd", "Pd", "Pd", "Pd", "Pd", "Pd", "Pd", "Pd", "Pd", "Pd", "Pd", "Pd", "Pd", "Pd", "Pd", "Pd", "Pd", "Pd", "Pd", "Pd", "Pd", "Pd", "Pd", "Pd", "Pd", "Pd", "Pd", "Pd", "Pd", "Pd", "Pd", "Pd", "Pd", "Pd", "Pd", "Pd", "Pd", "Pd", "Pd", "Pd", "Pd", "Pd", "Pd", "Pd", "Pd", "Pd", "Pd", "Pd", "Pd", "Pd", "Pd", "Pd", "Pd", "Pd", "Pd", "Pd", "Pd", "Pd", "Pd", "Pd", "Pd", "Pd", "Pd", "Pd", "Pd", "Pd", "Pd", "Pd", "Pd", "Pd", "Pd", "Pd", "Pd", "Pd", "Pd", "Pd", "Pd", "Pd", "Pd", "Pd", "Pd", "Pd"], "positions_angstrom": [[-1.383, 1.423, 5.756], [-7.084, 7.123, 5.756], [-0.003, 11.272, 5.501], [-5.703, 16.973, 5.501], [0.003, 5.433, 5.569], [-5.698, 11.134, 5.569], [-0.006, 8.817, 5.57], [-5.706, 14.518, 5.57], [0.001, 2.979, 5.5], [-5.7, 8.68, 5.5], [-7.091, 15.646, 5.832], [-1.391, 9.946, 5.832], [-1.383, 4.301, 5.815], [-7.084, 10.002, 5.815], [1.389, 4.306, 5.831], [-4.312, 10.006, 5.831], [1.381, 9.949, 5.815], [-4.32, 15.65, 5.815], [2.937, 5.52, 5.778], [-2.764, 11.221, 5.778], [-2.939, 5.522, 5.758], [-8.64, 11.222, 5.758], [2.761, 3.028, 5.777], [-2.939, 8.729, 5.777], [-2.764, 3.028, 5.759], [-8.465, 8.729, 5.759], [1.392, 1.43, 5.75], [-4.309, 7.131, 5.75], [-0.0, 7.126, 6.504], [-5.701, 12.826, 6.504], [1.598, 4.288, 7.665], [-4.103, 9.989, 7.665], [-4.108, 4.261, 7.643], [-9.809, 9.962, 7.643], [4.101, 4.26, 7.666], [-1.6, 9.961, 7.666], [-1.594, 4.288, 7.643], [-7.295, 9.989, 7.643], [-8.533, 14.25, 7.783], [-2.833, 8.549, 7.783], [2.829, 8.551, 7.751], [-2.872, 14.252, 7.751], [2.831, 5.701, 7.784], [-2.869, 11.402, 7.784], [-2.83, 5.699, 7.75], [-8.531, 11.4, 7.75], [-1.552, 7.122, 7.805], [-7.253, 12.823, 7.805], [4.068, 7.128, 7.784], [-1.633, 12.829, 7.784], [-4.069, 7.121, 7.783], [-9.77, 12.822, 7.783], [1.55, 7.128, 7.806], [-4.15, 12.828, 7.806], [-0.0, 9.976, 8.729], [-5.701, 15.677, 8.729], [-0.0, 4.276, 8.729], [-5.701, 9.976, 8.729], [-2.846, 8.352, 9.683], [-8.547, 14.042, 9.696], [2.849, 8.414, 9.627], [-2.857, 14.12, 9.65], [-2.847, 5.837, 9.629], [-8.547, 11.527, 9.647], [2.847, 5.901, 9.68], [-2.851, 11.611, 9.7], [-9.981, 12.822, 9.67], [-4.273, 7.118, 9.663], [1.421, 7.13, 9.682], [-4.275, 12.838, 9.699], [-1.42, 7.126, 9.687], [-7.127, 12.815, 9.7], [-1.425, 1.43, 9.663], [-7.118, 7.126, 9.669], [-0.02, 2.686, 9.812], [-5.726, 8.373, 9.817], [0.027, 8.393, 9.826], [-5.682, 14.088, 9.856], [0.025, 0.162, 9.826], [-5.677, 5.857, 9.825], [-0.023, 5.867, 9.818], [-5.714, 11.573, 9.848], [2.838, 5.745, 11.788], [-2.822, 11.393, 11.804], [-2.837, 4.272, 10.802], [-8.554, 9.974, 10.867], [-1.257, 7.199, 11.639], [-6.964, 12.887, 11.698], [-1.273, 1.372, 11.628], [-6.937, 7.027, 11.682], [1.25, 1.51, 11.647], [-4.422, 7.177, 11.63], [1.263, 7.058, 11.634], [-4.446, 12.762, 11.719], [-5.666, 17.105, 11.694], [0.104, 11.37, 11.686], [-0.071, 5.698, 11.669], [-5.732, 11.361, 11.698], [0.084, 8.554, 11.681], [-5.682, 14.269, 11.707], [-0.073, 2.876, 11.673], [-5.728, 8.556, 11.683], [1.233, 4.312, 11.942], [-4.396, 9.973, 11.859], [1.267, 9.946, 11.889], [-4.52, 15.677, 11.902], [-1.187, 9.957, 11.966], [-7.011, 15.686, 11.912], [-1.225, 4.293, 11.854], [-6.895, 9.953, 11.866], [-2.846, 8.525, 11.79], [2.826, 2.837, 11.812], [1.999, 9.228, 14.187], [-1.784, 5.396, 14.251], [-4.53, 5.955, 14.305], [0.105, 7.302, 14.296], [-2.634, 7.82, 14.344], [-5.328, 8.386, 14.378], [-8.001, 8.969, 14.283], [-0.778, 9.751, 14.216], [-3.464, 10.276, 14.244], [-6.118, 10.844, 14.346], [-8.796, 11.405, 14.351], [-11.505, 11.95, 14.357], [-1.532, 12.225, 14.226], [-4.212, 12.755, 14.167], [-6.909, 13.293, 14.235], [-9.603, 13.828, 14.306], [-0.931, 2.974, 14.319], [-4.964, 15.221, 14.218], [-7.677, 15.757, 14.17], [0.984, 4.862, 14.185], [2.863, 6.799, 14.308], [3.263, 8.321, 16.599], [-0.493, 4.515, 16.583], [-3.229, 5.047, 16.592], [1.381, 6.404, 16.584], [-1.331, 6.942, 16.615], [-4.054, 7.477, 16.655], [-6.783, 8.025, 16.632], [0.556, 8.861, 16.556], [-2.155, 9.392, 16.594], [-4.862, 9.93, 16.648], [-7.579, 10.478, 16.651], [-10.278, 11.031, 16.639], [-0.267, 11.29, 16.585], [-2.974, 11.831, 16.539], [-5.66, 12.383, 16.575], [-8.362, 12.937, 16.623], [-11.094, 13.483, 16.639], [-3.775, 14.277, 16.562], [-6.458, 14.832, 16.533], [-9.16, 15.379, 16.546], [-7.3, 17.274, 16.616], [-1.176, 1.69, 18.908], [0.724, 3.59, 18.908], [-1.991, 4.133, 18.908], [2.624, 5.49, 18.908], [-0.091, 6.033, 18.908], [-2.805, 6.576, 18.908], [-5.52, 7.119, 18.908], [1.81, 7.933, 18.908], [-0.905, 8.476, 18.908], [-3.62, 9.019, 18.908], [-6.334, 9.562, 18.908], [-9.049, 10.105, 18.908], [0.995, 10.376, 18.908], [-1.719, 10.919, 18.908], [-4.434, 11.462, 18.908], [-7.148, 12.005, 18.908], [-9.863, 12.548, 18.908], [-2.534, 13.362, 18.908], [-5.248, 13.905, 18.908], [-7.963, 14.448, 18.908], [-6.063, 16.348, 18.908], [2.172, 9.381, 21.155], [-1.629, 5.58, 21.155], [-4.344, 6.123, 21.155], [0.271, 7.481, 21.155], [-2.443, 8.024, 21.155], [-5.158, 8.566, 21.155], [-7.872, 9.109, 21.155], [-0.543, 9.924, 21.155], [-3.258, 10.467, 21.155], [-5.972, 11.01, 21.155], [-8.687, 11.552, 21.155], [-11.402, 12.095, 21.155], [-1.357, 12.367, 21.155], [-4.072, 12.91, 21.155], [-6.787, 13.453, 21.155], [-9.501, 13.996, 21.155], [-0.814, 3.137, 21.155], [-4.886, 15.353, 21.155], [-7.601, 15.896, 21.155], [1.086, 5.038, 21.155], [2.986, 6.938, 21.155]]}, "structure_relaxed_by_DFT": {"cell_angstrom": [[5.701, 5.701, 0.0], [-11.401, 11.401, 0.0], [0.0, 0.0, 26.655]], "elements": ["Zn", "Zn", "O", "O", "O", "O", "O", "O", "O", "O", "Al", "Al", "Al", "Al", "Al", "Al", "Al", "Al", "O", "O", "O", "O", "O", "O", "O", "O", "Zn", "Zn", "Zn", "Zn", "O", "O", "O", "O", "O", "O", "O", "O", "Al", "Al", "Al", "Al", "Al", "Al", "Al", "Al", "O", "O", "O", "O", "O", "O", "O", "O", "Zn", "Zn", "Zn", "Zn", "O", "O", "O", "O", "O", "O", "O", "O", "Al", "Al", "Al", "Al", "Al", "Al", "Al", "Al", "O", "O", "O", "O", "O", "O", "O", "O", "Zn", "Zn", "Zn", "Zn", "O", "O", "O", "O", "O", "O", "O", "O", "Al", "Al", "Al", "Al", "Al", "Al", "Al", "Al", "O", "O", "O", "O", "O", "O", "O", "O", "Zn", "Zn", "Pd", "Pd", "Pd", "Pd", "Pd", "Pd", "Pd", "Pd", "Pd", "Pd", "Pd", "Pd", "Pd", "Pd", "Pd", "Pd", "Pd", "Pd", "Pd", "Pd", "Pd", "Pd", "Pd", "Pd", "Pd", "Pd", "Pd", "Pd", "Pd", "Pd", "Pd", "Pd", "Pd", "Pd", "Pd", "Pd", "Pd", "Pd", "Pd", "Pd", "Pd", "Pd", "Pd", "Pd", "Pd", "Pd", "Pd", "Pd", "Pd", "Pd", "Pd", "Pd", "Pd", "Pd", "Pd", "Pd", "Pd", "Pd", "Pd", "Pd", "Pd", "Pd", "Pd", "Pd", "Pd", "Pd", "Pd", "Pd", "Pd", "Pd", "Pd", "Pd", "Pd", "Pd", "Pd", "Pd", "Pd", "Pd", "Pd", "Pd", "Pd", "Pd", "Pd", "Pd"], "positions_angstrom": [[-1.383, 1.423, 5.756], [-7.084, 7.123, 5.756], [-0.003, 11.272, 5.501], [-5.703, 16.973, 5.501], [0.003, 5.433, 5.569], [-5.698, 11.134, 5.569], [-0.006, 8.817, 5.57], [-5.706, 14.518, 5.57], [0.001, 2.979, 5.5], [-5.7, 8.68, 5.5], [-7.091, 15.646, 5.832], [-1.391, 9.946, 5.832], [-1.383, 4.301, 5.815], [-7.084, 10.002, 5.815], [1.389, 4.306, 5.831], [-4.312, 10.006, 5.831], [1.381, 9.949, 5.815], [-4.32, 15.65, 5.815], [2.937, 5.52, 5.778], [-2.764, 11.221, 5.778], [-2.939, 5.522, 5.758], [-8.64, 11.222, 5.758], [2.761, 3.028, 5.777], [-2.939, 8.729, 5.777], [-2.764, 3.028, 5.759], [-8.465, 8.729, 5.759], [1.392, 1.43, 5.75], [-4.309, 7.131, 5.75], [-0.0, 7.126, 6.504], [-5.701, 12.826, 6.504], [1.598, 4.288, 7.665], [-4.103, 9.989, 7.665], [-4.108, 4.261, 7.643], [-9.809, 9.962, 7.643], [4.101, 4.26, 7.666], [-1.6, 9.961, 7.666], [-1.594, 4.288, 7.643], [-7.295, 9.989, 7.643], [-8.533, 14.25, 7.783], [-2.833, 8.549, 7.783], [2.829, 8.551, 7.751], [-2.872, 14.252, 7.751], [2.831, 5.701, 7.784], [-2.869, 11.402, 7.784], [-2.83, 5.699, 7.75], [-8.531, 11.4, 7.75], [-1.552, 7.122, 7.805], [-7.253, 12.823, 7.805], [4.068, 7.128, 7.784], [-1.633, 12.829, 7.784], [-4.069, 7.121, 7.783], [-9.77, 12.822, 7.783], [1.55, 7.128, 7.806], [-4.15, 12.828, 7.806], [0.0, 9.976, 8.729], [-5.701, 15.677, 8.729], [0.0, 4.276, 8.729], [-5.701, 9.976, 8.729], [-2.847, 8.351, 9.675], [-8.549, 14.046, 9.684], [2.846, 8.413, 9.622], [-2.856, 14.117, 9.639], [-2.848, 5.837, 9.623], [-8.549, 11.532, 9.637], [2.845, 5.9, 9.675], [-2.852, 11.607, 9.689], [-9.98, 12.823, 9.666], [-4.275, 7.12, 9.66], [1.421, 7.129, 9.683], [-4.276, 12.835, 9.695], [-1.423, 7.124, 9.686], [-7.128, 12.818, 9.695], [-1.427, 1.428, 9.662], [-7.123, 7.127, 9.666], [-0.024, 2.682, 9.799], [-5.728, 8.374, 9.806], [0.024, 8.386, 9.814], [-5.682, 14.083, 9.831], [0.025, 0.169, 9.81], [-5.677, 5.865, 9.806], [-0.026, 5.869, 9.81], [-5.72, 11.575, 9.828], [2.84, 5.732, 11.79], [-2.831, 11.401, 11.804], [-2.842, 4.273, 10.81], [-8.557, 9.976, 10.855], [-1.26, 7.197, 11.629], [-6.962, 12.892, 11.667], [-1.271, 1.368, 11.612], [-6.944, 7.035, 11.654], [1.25, 1.512, 11.632], [-4.429, 7.182, 11.616], [1.255, 7.057, 11.628], [-4.448, 12.762, 11.678], [-5.668, 17.099, 11.669], [0.086, 11.373, 11.658], [-0.065, 5.69, 11.654], [-5.738, 11.365, 11.668], [0.068, 8.56, 11.657], [-5.676, 14.276, 11.67], [-0.068, 2.877, 11.651], [-5.734, 8.561, 11.665], [1.24, 4.302, 11.899], [-4.406, 9.976, 11.841], [1.242, 9.953, 11.858], [-4.522, 15.68, 11.863], [-1.214, 9.962, 11.911], [-7.002, 15.681, 11.875], [-1.22, 4.288, 11.846], [-6.894, 9.96, 11.841], [-2.851, 8.534, 11.783], [2.829, 2.846, 11.805], [1.986, 9.19, 14.195], [-1.807, 5.363, 14.245], [-4.538, 5.922, 14.282], [0.095, 7.272, 14.282], [-2.636, 7.793, 14.314], [-5.343, 8.35, 14.338], [-8.028, 8.921, 14.266], [-0.777, 9.722, 14.216], [-3.476, 10.238, 14.227], [-6.142, 10.799, 14.301], [-8.83, 11.355, 14.308], [-11.549, 11.908, 14.319], [-1.551, 12.185, 14.222], [-4.239, 12.715, 14.197], [-6.95, 13.249, 14.23], [-9.652, 13.775, 14.279], [-0.966, 2.935, 14.293], [-5.013, 15.179, 14.225], [-7.733, 15.712, 14.185], [0.943, 4.821, 14.216], [2.831, 6.76, 14.284], [3.267, 8.308, 16.578], [-0.502, 4.505, 16.564], [-3.229, 5.041, 16.573], [1.379, 6.395, 16.571], [-1.333, 6.935, 16.592], [-4.05, 7.474, 16.62], [-6.781, 8.021, 16.603], [0.56, 8.85, 16.537], [-2.151, 9.384, 16.569], [-4.858, 9.924, 16.61], [-7.575, 10.469, 16.611], [-10.277, 11.019, 16.604], [-0.261, 11.287, 16.563], [-2.972, 11.822, 16.53], [-5.666, 12.371, 16.555], [-8.368, 12.922, 16.589], [-11.097, 13.468, 16.603], [-3.775, 14.267, 16.558], [-6.466, 14.819, 16.529], [-9.172, 15.362, 16.538], [-7.308, 17.262, 16.59], [-1.164, 1.713, 18.876], [0.736, 3.613, 18.876], [-1.979, 4.156, 18.876], [2.636, 5.513, 18.876], [-0.078, 6.056, 18.876], [-2.793, 6.599, 18.876], [-5.508, 7.142, 18.876], [1.822, 7.956, 18.876], [-0.893, 8.499, 18.876], [-3.607, 9.042, 18.876], [-6.322, 9.585, 18.876], [-9.037, 10.128, 18.876], [1.008, 10.4, 18.876], [-1.707, 10.942, 18.876], [-4.422, 11.485, 18.876], [-7.136, 12.028, 18.876], [-9.851, 12.571, 18.876], [-2.522, 13.386, 18.876], [-5.236, 13.929, 18.876], [-7.951, 14.472, 18.876], [-6.05, 16.372, 18.876], [2.184, 9.404, 21.123], [-1.617, 5.604, 21.123], [-4.331, 6.147, 21.123], [0.284, 7.504, 21.123], [-2.431, 8.047, 21.123], [-5.146, 8.59, 21.123], [-7.86, 9.133, 21.123], [-0.531, 9.947, 21.123], [-3.245, 10.49, 21.123], [-5.96, 11.033, 21.123], [-8.675, 11.576, 21.123], [-11.389, 12.119, 21.123], [-1.345, 12.39, 21.123], [-4.06, 12.933, 21.123], [-6.774, 13.476, 21.123], [-9.489, 14.019, 21.123], [-0.802, 3.161, 21.123], [-4.874, 15.376, 21.123], [-7.589, 15.919, 21.123], [1.098, 5.061, 21.123], [2.998, 6.961, 21.123]]}, "run_times": ["search of a film's placings with PET-MAD (196 atoms): 101 s on 16 vCPUs (AMD EPYC).", "r²SCAN+rVV10 relaxation of a slab, 5 runs (84 to 196 atoms): 70 to 666 s each on 16 vCPUs (AMD EPYC, Intel Xeon).", "r²SCAN+rVV10 levels of a slab (196 atoms): 178 s on 16 vCPUs (AMD EPYC)."]}